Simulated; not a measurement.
{"formula": "SiBiP", "space_group": "P3m1", "property": "Seebeck coefficient against doping and temperature", "of": {"carriers": "holes"}, "method": {"name": "Boltzmann equation at a constant relaxation time, on r²SCAN's bands with spin–orbit coupling and without rVV10", "program": "The DFT code and BoltzTraP2 26.3.1", "known_error": "In our tests on six undoped semimetals at 300 K, it had the wrong sign in four, and missed the measured coefficients by 9 to 177 μV/K. In later tests with the DFT code on ScAs and WSi₂, whose bands overlap by over 1 eV, it had the right signs, and missed their small coefficients by up to 7 μV/K. Our only test on a doped crystal whose bands overlap by over 0.1 eV in r²SCAN was Cu₃SbSe₄, which is really a semiconductor, and there it missed measured coefficients by up to 340 μV/K."}, "notes": ["Each mass is that of one parabolic band with as many holes and the same conductivity or Seebeck coefficient. Those are of the holes alone, and count the undoped crystal's own among them. The Seebeck mass is null where no such band was found.", "While one sign of carrier conducts, the coefficient depends on how the relaxation time changes with energy, and not on its length. The second set of values has scattering in proportion to the density of states, which in doped crystals missed measurements by more, nearly always falling short, and sometimes had the wrong sign. Among undoped semimetals it had the measured sign in CoSi, NbP, NbAs, TaAs and ScAs, but on r²SCAN's bands not in Fe₂VAl.", "Doping only moves the Fermi level in the static crystal's bands, which is crude at 10²¹ per cm³. Phonon drag and polarons are left out, and whether the crystal can be so doped or so heated isn't calculated."], "caution": "Some of these results are doubtful; see the notes after them.", "structure": {"cell": {"a": 3.464, "c": 7.146}, "sites": [["Si", "1a", 0, 0, 0], ["Bi", "1a", 0, 0, 0.38], ["P", "1b", "1/3", "2/3", 0.855]], "relaxed_in": "r²SCAN+rVV10", "starting_structure": "a calculated one from the Alexandria database"}, "values": {"seebeck_coefficient_microvolt_per_K": null}, "ground_state": {"method": "r²SCAN+rVV10", "program": "dft", "energy_above_hull_meV_per_atom": 46, "magnetic_order": "none"}, "notes_on_the_results": {"notes": ["The interpolation misses further points by about 22 meV and puts a band edge 54 meV beyond every calculated level, which is more than our check allows. So the figures are only a guide, and aren't counted as this crystal's values.", "The undoped crystal's own electrons and holes change the coefficient by 10 μV/K or more up to 10²¹ per cm³ at 300 K, up to 10²¹ at 600 K and up to 10²¹ at 900 K, and the second set's often at heavier doping and lower temperature too. Those values, of which some even have their sign reversed, hang on the overlap, and on giving electrons and holes the same relaxation time. r²SCAN can close a real gap.", "The bands have an overlap of 4.93 eV, against an overlap of 5.57 eV without spin–orbit coupling. A narrow gap or an overlap can change much with the method, and these results with it.", "Within 0.3 eV of their top, the valence bands have maxima at A (one valley, in one spin–orbit branch) and at A (one valley, in one spin–orbit branch, 0.07 eV lower). Valleys with a barrier of under 15 meV between them count as one. Where the coupling parts the spins, a valley that is named for a point may lie beside it.", "BoltzTraP2 interpolated the bands from 841 k-points that symmetry leaves distinct, and misses further points in and around the overlap by about 22 meV.", "If the real crystal has a gap, even HSE06 may leave it too narrow or closed, since the structure was relaxed without one, which can move the bonds that set it.", "The undoped values hang on the overlap, and the coefficient above all on the assumption that electrons and holes have the same relaxation time.", "The values without an axis are for grains of all orientations side by side. It can conduct under 5% as well along c as it does at best, so the coefficient there is of little use, and a few carriers of the other sign can set it.", "No doping that was calculated gives the coefficient the carriers' own sign, so they have no power factor.", "The remaining notes are on the crystal's structure and ground state.", "The crystal's relaxation began in space group P1 with 3 atoms in the primitive cell, and ended within 0.03 Å of the higher symmetry of space group P3m1."]}, "run_times": {"this_property": ["r²SCAN single point (3 atoms, 140 k-points): 9 s on 4 vCPUs (AMD EPYC).", "r²SCAN single point (3 atoms, 3,040 k-points): 20 s on 16 vCPUs (AMD EPYC).", "r²SCAN single point with band energies (3 atoms, 605 k-points, bands at 1,569 k-points): 14 s on 16 vCPUs (AMD EPYC).", "r²SCAN+SOC single point with band energies, 3 runs (3 atoms, 720 k-points): from 27 s (bands at 270 k-points) to 44 s (bands at 301 k-points) on 16 vCPUs (Intel Xeon), summing to 1.8 min.", "BoltzTraP2, band interpolation and Boltzmann transport (3 atoms, 16 bands, 841 irreducible k-points): 37 s on 4 vCPUs (AMD EPYC).", "BoltzTraP2, band interpolation and search for valleys (3 atoms, 16 bands, 841 irreducible k-points): 24 s on 4 vCPUs (AMD EPYC).", "Together these used 43 vCPU-minutes."]}}